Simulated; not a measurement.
{"formula": "Cs6HgBr5", "space_group": "C2/m", "property": "relaxed structure and formation energy", "method": {"name": "r²SCAN+rVV10", "program": "dft"}, "notes": ["A learned potential took the relaxation's first steps, and DFT finished it. No distortion of lower symmetry was looked for, except any that an order of spins or orbitals brings, so the crystal may be unstable against one.", "The values with spin–orbit coupling rest on a further run, with no atom moved and the spins started along c. All the others leave it out.", "The hull is built from a list of measured and predicted phases of these elements, in the same method. Most of those were relaxed by a learned potential and then loosely by DFT, which in a few left the potential's cell as it was.", "A label such as Cs1 counts that element's sites, in the structure's order.", "The formation energy is relative to bcc Cs, solid Hg and solid Br₂.", "Our list of phases has no other structure of this formula, so none was compared.", "Its gap is called direct or indirect in the zone of the magnetic cell, which is twice as large as the crystal's primitive cell and folds its bands.", "r²SCAN+rVV10 can choose the wrong magnetic order, or give one to a crystal that really has none."], "caution": "Some of these results are doubtful; see the notes after them.", "structure": {"cell": {"a": 9.281, "b": 15.047, "c": 8.763, "beta": 108}, "sites": [["Cs", "4i", 0.2708, 0, 0.7558], ["Cs", "8j", 0.2358, 0.3277, 0.7377], ["Hg", "2a", 0, 0, 0], ["Br", "2d", 0, 0.5, 0.5], ["Br", "4g", 0, 0.3219, 0], ["Br", "4h", 0, 0.1558, 0.5]], "relaxed_in": "r²SCAN+rVV10", "before_relaxation": {"source": "a calculated one from the Alexandria database", "space_group": "C2/m", "cell": {"a": 9.412, "b": 15.651, "c": 9.052, "beta": 109.03}, "sites": [["Cs", "4i", 0.27, 0, 0.7488], ["Cs", "8j", 0.2347, 0.3269, 0.7417], ["Hg", "2a", 0, 0, 0], ["Br", "2d", 0, 0.5, 0.5], ["Br", "4g", 0, 0.325, 0], ["Br", "4h", 0, 0.1601, 0.5]]}}, "values": {"formation_energy_eV_per_atom": -1.646, "energy_above_hull_meV_per_atom": 111, "cohesive_energy_eV_per_atom": 2.71, "band_gap_eV": 0.33, "gap_is_direct": false, "least_direct_gap_eV": 0.35, "density_g_per_cm3": 3.99, "volume_Å3_per_atom": 48.5, "magnetic_order": "antiferromagnetic", "kind_of_order_is_decided_in_this_method": true, "net_moment_μB_per_formula_unit": 0.0, "formation_energy_with_spin_orbit_eV_per_atom": -1.652, "band_gap_with_spin_orbit_eV": 0.39, "dimensions_of_bonding": 3, "is_polar": false, "nearest_neighbours_Å": {"Cs–Br": 3.54, "Cs–Hg": 3.77}, "neighbours": {"Cs1": "5 Br (1 at 3.54, 2 at 3.65 and 2 at 3.67 Å) and 1 Hg at 3.77 Å", "Cs2": "5 Br at 3.59 to 3.68 Å and 1 Hg at 3.81 Å", "Hg": "6 Cs (2 at 3.77 and 4 at 3.81 Å) [octahedron, angles 86 to 94°]", "Br1": "6 Cs (2 at 3.54 and 4 at 3.61 Å)", "Br2": "6 Cs (2 at 3.59, 2 at 3.63 and 2 at 3.67 Å)", "Br3": "6 Cs (2 at 3.61, 2 at 3.65 and 2 at 3.68 Å)"}, "lowest_mixture_of_other_formulas": [{"formula": "CsBr", "space_group": "Pm-3m", "share_of_atoms": 0.833, "formation_energy_eV_per_atom": -2.06, "structure_is_from": "the Materials Project"}, {"formula": "CsHg", "space_group": "P-1", "share_of_atoms": 0.167, "formation_energy_eV_per_atom": -0.242, "structure_is_from": "the Materials Project"}], "energy_above_that_mixture_meV_per_atom": 111}, "notes_on_the_results": {"notes": ["Spin–orbit coupling changes the gap by at most a third, and on average narrows the direct gaps by under a third of the least one, so the bands are taken not to be inverted by it.", "In r²SCAN+rVV10, a gap as narrow as this crystal's is often half the real one, or less."], "on_the_method": {"known_error": "On compounds with a large volume per atom in our tests, it missed measured formation enthalpies by 0.06 eV per atom and volumes by 1.7% on average. Its competing phases and elements may have used any of our builds. Put on one zero, their energies agreed within 0.13 meV per atom in nine of ten, but about one magnetic run in fifty ended in another state."}}, "run_times": {"relaxation_and_ground_state": ["The learned potential PET-MAD, first guess at the structure, which DFT may not use (12 atoms): 16 s on 4 vCPUs (AMD EPYC).", "r²SCAN+rVV10 single point, 12 runs (spin-polarised): from 8 s (12 atoms, 3×3×3 k-mesh, light settings) to 60 s (24 atoms, 18 k-points, light settings) on 16 vCPUs (Intel Xeon), summing to 3.4 min.", "r²SCAN+rVV10 single point (12 atoms, 3×3×3 k-mesh, light settings): 9 s on 4 vCPUs (Intel Xeon).", "r²SCAN+rVV10 relaxation, 4 runs (spin-polarised): from 20 s (24 atoms, 50 k-points, 2 steps) to 53 s (12 atoms, 36 k-points, 9 steps) on 16 vCPUs, summing to 1.9 min.", "r²SCAN+rVV10 single point with band energies, 3 runs (24 atoms, spin-polarised): from 26 s (12 k-points, bands at 12 k-points) to 75 s (50 k-points, bands at 26 k-points) on 16 vCPUs, summing to 2.5 min.", "r²SCAN+rVV10+SOC single point with band energies, 2 runs (24 atoms, 12 k-points): 2.0 min (with a search for the band edges over many further k-points) and 3.7 min (bands at 12 k-points) on 16 vCPUs (Intel Xeon).", "Together these used 3.6 vCPU-hours."]}}